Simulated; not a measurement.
{"formula": "ScAsO3", "space_group": "R3m", "property": "Raman spectrum", "method": {"name": "harmonic modes at Γ, from force constants, Born charges and Raman tensors by perturbation theory in r²SCAN, with Placzek's formula for a powder's areas at 532 nm and 300 K, off resonance", "program": "Our DFT code, with our own scripts for the modes, their symmetries and their areas", "known_error": "In our tests on 40 insulators, half of 110 measured Raman lines were met within 1.4%, and nine in ten within 7%; the line of largest area was the one that is measured strongest in 8 of 10 crystals (whose spectra we took from memory), and no efficiency was set against a measured one."}, "notes": ["Strongest means of largest area. Widths aren't calculated, and a narrow line may stand taller.", "Only a few kinds of bond are examined in naming a mode's motion, so it may also stretch others.", "Stability away from Γ wasn't calculated.", "The remaining notes are on the crystal's structure and ground state.", "The gap in r²SCAN is typically 20 to 30% too narrow, by our tests."], "caution": "Some of these results are doubtful; see the notes after them.", "structure": {"cell": {"a": 5.748, "c": 7.619}, "sites": [["Sc", "3a", 0, 0, 0], ["As", "3a", 0, 0, 0.3626], ["O", "9b", 0.1857, 0.8143, 0.8915]], "relaxed_in": "r²SCAN", "starting_structure": "a calculated one, made by putting other elements into a structure from the Materials Project or the Crystallography Open Database and relaxing it with the learned potential PET-OMat"}, "values": {"lines_allowed_by_symmetry": 7, "strongest_line_cm-1": 566, "strongest_line_percent_of_area": 22, "strongest_line_efficiency_1e-9_per_cm_per_sr": 110, "total_efficiency_1e-9_per_cm_per_sr": 500, "lines": [{"frequency_cm-1": 221, "symmetry": "E", "area_percent_of_strongest": 25, "kinetic_energy_and_motion": "As 37%, Sc 33%, O 30%"}, {"frequency_cm-1": 297, "symmetry": "A1", "area_percent_of_strongest": 44, "kinetic_energy_and_motion": "Sc 69%, As 25%"}, {"frequency_cm-1": 314, "symmetry": "E", "area_percent_of_strongest": 41, "kinetic_energy_and_motion": "O 67%, Sc 33%"}, {"frequency_cm-1": 452, "symmetry": "E", "area_percent_of_strongest": 65, "kinetic_energy_and_motion": "O 85%; bends AsO₃ groups"}, {"frequency_cm-1": 496, "symmetry": "A1", "area_percent_of_strongest": 91, "kinetic_energy_and_motion": "O 71%, As 25%; bends AsO₃ groups"}, {"frequency_cm-1": 566, "symmetry": "E", "area_percent_of_strongest": 100, "kinetic_energy_and_motion": "O 89%; stretches As–O antisymmetrically"}, {"frequency_cm-1": 750, "symmetry": "A1", "area_percent_of_strongest": 91, "kinetic_energy_and_motion": "O 94%; stretches As–O symmetrically"}], "optical_modes_by_where_symmetry_allows_them": {"Raman and infrared": "3A1 + 4E", "neither Raman nor infrared": "A2"}, "mean_electronic_permittivity": 3.75}, "ground_state": {"method": "r²SCAN", "program": "our DFT code", "energy_above_hull_meV_per_atom": 29, "magnetic_order": "none"}, "notes_on_the_results": {"notes": ["The line at 496 cm⁻¹ is 91% as strong as the strongest, so a small error could make them change places.", "Polar modes are given at their transverse frequencies, with only the Raman area that is scattered within about 15 cm⁻¹ of those. Their longitudinal and oblique waves scatter at other frequencies, up to 765 cm⁻¹, and are left out of the lines, the total and the shares.", "The remaining notes are on the crystal's structure and ground state.", "An estimate puts this formula's other structure higher. It rests on a stored DFT result in VASP's r²SCAN, shifted by a fit to the scale of our DFT code's r²SCAN. Only the shift depends on a structure that a learned potential relaxed."]}, "run_times": {"this_property": ["Our DFT code, r²SCAN DFPT Γ-point phonons, permittivity and Born charges with their ground state (5 atoms, 112 k-points, further k-points of its own for the field's response): 20 s on 4 vCPUs (AMD EPYC).", "Our DFT code, r²SCAN DFPT Raman tensors and χ⁽²⁾ with their ground state (5 atoms, 4×4×4 k-mesh, 5×5×5 k-mesh for the density and further k-points of its own for the field's response): 17 s on 16 vCPUs (Intel Xeon).", "Together these used 5.9 vCPU-minutes."]}}